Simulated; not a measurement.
{"formula": "C10H10N2O7S2Zn2", "space_group": "C2/c", "property": "relaxed structure and formation energy", "method": {"name": "r²SCAN+rVV10", "program": "dft", "known_error": "On molecular and organic crystals with hydrogen in our tests, none with a Hubbard U, it put 14 formation energies 0.1 eV per atom below their measured enthalpies, and made volumes 5% too small, on average. Its competing phases and elements may have used any of our builds. Put on one zero, their energies agreed within 0.13 meV per atom in nine of ten, but about one magnetic run in fifty ended in another state."}, "notes": ["The hull is built from a list of measured and predicted phases of these elements, in the same method. Most of those were relaxed by a learned potential and then loosely by DFT, which in a few left the potential's cell as it was.", "The formation energy leaves out zero-point energy, which matters with so much hydrogen.", "An organic compound can lie far above the hull and still keep, since its bonds change only over high barriers.", "The groups are judged by their atoms' distances, and leave out bonds to metals.", "A label such as H1 counts that element's sites, in the structure's order.", "The formation energy is relative to N₂ molecules, H₂ molecules, hcp Zn, graphite, O₂ molecules and orthorhombic S₈.", "Our list of phases has no other structure of this formula, so none was compared.", "The gap in r²SCAN+rVV10 is typically 20 to 30% too narrow, by our tests."], "structure": {"cell": {"a": 16.328, "b": 4.687, "c": 19.205, "beta": 102.11}, "sites": [["N", "8f", 0.1362, 0.1253, 0.3825], ["H", "8f", 0.0308, 0.2708, 0.6076], ["H", "8f", 0.0421, 0.3413, 0.2373], ["H", "8f", 0.0676, 0.1788, 0.8159], ["H", "8f", 0.1065, 0.3414, 0.5412], ["H", "8f", 0.1955, 0.4237, 0.4547], ["Zn", "8f", 0.2135, 0.195, 0.3157], ["C", "8f", 0.0189, 0.1183, 0.9103], ["C", "8f", 0.0283, 0.0259, 0.4753], ["C", "8f", 0.0738, 0.065, 0.866], ["C", "8f", 0.0938, 0.2233, 0.4917], ["C", "8f", 0.1453, 0.268, 0.4441], ["O", "4e", 0, 0.4657, 0.25], ["O", "8f", 0.1388, 0.1438, 0.2235], ["O", "8f", 0.1765, 0.474, 0.6488], ["O", "8f", 0.2402, 0.3962, 0.8311], ["S", "8f", 0.1676, 0.201, 0.1534]], "relaxed_in": "r²SCAN+rVV10", "before_relaxation": {"source": "a measured one from the Crystallography Open Database", "space_group": "C2/c", "cell": {"a": 16.606, "b": 4.793, "c": 19.272, "beta": 100.67}, "sites": [["N", "8f", 0.1359, 0.1499, 0.3835], ["H", "8f", 0.0206, 0.2256, 0.6042], ["H", "8f", 0.039, 0.363, 0.245], ["H", "8f", 0.0694, 0.1263, 0.823], ["H", "8f", 0.0999, 0.3121, 0.536], ["H", "8f", 0.1838, 0.4085, 0.4575], ["Zn", "8f", 0.2153, 0.2269, 0.3169], ["C", "8f", 0.0211, 0.0971, 0.91], ["C", "8f", 0.0286, 0.0317, 0.4753], ["C", "8f", 0.0752, 0.0356, 0.8663], ["C", "8f", 0.0918, 0.2215, 0.4926], ["C", "8f", 0.1426, 0.2762, 0.4453], ["O", "4e", 0, 0.5014, 0.25], ["O", "8f", 0.144, 0.179, 0.2259], ["O", "8f", 0.1804, 0.4582, 0.6492], ["O", "8f", 0.2426, 0.3783, 0.835], ["S", "8f", 0.1693, 0.2286, 0.1548]]}}, "values": {"formation_energy_eV_per_atom": -0.525, "energy_above_hull_meV_per_atom": 241, "cohesive_energy_eV_per_atom": 4.75, "band_gap_eV": 2.34, "gap_is_direct": false, "least_direct_gap_eV": 2.57, "density_g_per_cm3": 2.15, "volume_Å3_per_atom": 10.89, "magnetic_order": "none", "covalent_groups_of_non_metals_per_formula_unit": {"C10H8N2": 1, "H2O": 1, "SO3": 2}, "dimensions_of_bonding": 2, "is_polar": false, "nearest_neighbours_Å": {"H–O": 0.97, "H–C": 1.08, "N–C": 1.34, "C–C": 1.38, "O–S": 1.53, "Zn–O": 1.94}, "neighbours": {"N": "2 C at 1.34 Å (119° apart) and 1 Zn at 2.01 Å", "H1, H3, H4 and H5": "1 C at 1.08 to 1.09 Å", "H2": "1 O at 0.97 Å, facing 1 O at 1.90 Å (O–H···O 169°)", "Zn": "3 O (1 at 1.94, 1 at 1.95 and 1 at 1.97 Å) and 1 N at 2.01 Å [ZnO₃N tetrahedron, angles 101 to 129°]", "C1 and C4": "1 H at 1.08 Å and 2 C at 1.38 to 1.40 Å (C–C–C 120°)", "C2": "3 C (2 at 1.40 and 1 at 1.48 Å)", "C3 and C5": "1 H at 1.08 to 1.09 Å, 1 N at 1.34 Å and 1 C at 1.38 Å (N–C–C 122 to 123°)", "O1": "2 H at 0.97 Å (106° apart)", "O2, O3 and O4": "1 S at 1.53 to 1.54 Å and 1 Zn at 1.94 to 1.97 Å (S–O–Zn 118 to 122°)", "S": "3 O (1 at 1.53 and 2 at 1.54 Å)"}, "shortest_distances_of_other_pairs_Å": {"Zn–Zn": 3.82}, "lowest_mixture_of_other_formulas": [{"formula": "NH4HCO3", "space_group": "Pccn", "share_of_atoms": 0.606, "formation_energy_eV_per_atom": -0.965, "structure_is_from": "the Materials Project"}, {"formula": "C", "share_of_atoms": 0.227}, {"formula": "ZnS", "space_group": "F-43m", "share_of_atoms": 0.121, "formation_energy_eV_per_atom": -0.973, "structure_is_from": "the Materials Project"}, {"formula": "CO2", "space_group": "Pa-3", "share_of_atoms": 0.045, "formation_energy_eV_per_atom": -1.384, "structure_is_from": "the Materials Project"}], "energy_above_that_mixture_meV_per_atom": 241}, "measured": ["Measured at an unlisted temperature: a = 16.606 Å, b = 4.793 Å, c = 19.272 Å and β = 100.67° (Inorganic Chemistry, 2007; COD 4307496). The relaxed volume is 4.7% smaller. In the measured cell, the relaxed fractional coordinates put every atom but H within 0.20 Å of its measured place, and every H within 0.29 Å. A measured place of H is often rough, above all where it was found with X-rays, which hardly see H and put it too near the atom that it is bonded to."], "notes_on_the_results": {"notes": ["DFT reaches this structure both by itself and after a learned potential has taken the relaxation's first steps. No distortion of lower symmetry was looked for, except any that an order of spins or orbitals brings, so the crystal may be unstable against one.", "Through its 1 N and 3 O, Zn shares corners with 3 S. Through its 3 O, S shares corners with 3 Zn. That count leaves out C.", "The strongest bonds, judged by their lengths, form layers and separate H₂O groups, and the shortest contact between those is H–O at 1.90 Å. Between atoms other than H it is O–O at 2.85 Å.", "No moments survive from a start with parallel spins.", "The band gap is indirect, from Γ to the zone-boundary point k = (0.5, 0.5, 0). The least direct gap lies at the zone-boundary point k = (1, 0, 0). Here k is in the reciprocal axes of the conventional cell."]}, "run_times": {"relaxation_and_ground_state": ["The learned potential PET-MAD, first guess at the structure, which DFT may not use (66 atoms): 25 s on 4 vCPUs (AMD EPYC).", "r²SCAN+rVV10 single point, 2 runs (66 atoms, 15 k-points, spin-polarised): 13 to 18 s each on 16 vCPUs (AMD EPYC).", "r²SCAN+rVV10 relaxation, 4 runs (66 atoms): from 21 s (12 k-points, 7 steps) to 38 s (15 k-points, 13 steps) on 16 vCPUs, summing to 1.8 min.", "r²SCAN+rVV10 single point with band energies, 3 runs (66 atoms, 15 k-points): from 14 s (bands at 15 k-points) to 23 s (bands at 37 k-points) on 16 vCPUs (AMD EPYC), summing to 57 s.", "Together these used 54 vCPU-minutes."]}}